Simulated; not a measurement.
{"formula": "Tl2Cu3FeTe4", "space_group": "C222", "property": "magnetic ground state among collinear orders", "method": {"name": "r²SCAN+rVV10", "program": "dft", "known_error": "On insulators without a U in our tests, it told rightly whether a magnet has a net moment or is an antiferromagnet in 124 of 135, missed measured ordered moments by 0.4 μB on average, and gave an order to 9 of 22 that really have none. Its competing phases and elements may have used any of our builds. Put on one zero, their energies agreed within 0.13 meV per atom in nine of ten, but about one magnetic run in fifty ended in another state."}, "notes": ["The moments are spins alone, and a site's is that within a sphere whose radius is about 0.4 of its atom's shortest bond.", "A label such as Cu3 counts that element's sites, in the structure's order.", "The values with spin–orbit coupling rest on a further run, with no atom moved and the spins started along c. All the others leave it out.", "r²SCAN puts the magnetic metals Cr, Fe and Co too low in energy beside many of their compounds, so this crystal's energy above the hull may be too high."], "caution": "Some of these results are doubtful; see the notes after them.", "structure": {"cell": {"a": 5.769, "b": 14.862, "c": 5.813}, "sites": [["Tl", "4k", 0.25, 0.25, 0.2536], ["Cu", "2a", 0, 0, 0], ["Cu", "2b", 0, 0.5, 0], ["Cu", "2c", 0.5, 0, 0.5], ["Fe", "2d", 0, 0, 0.5], ["Te", "8l", 0.2477, 0.1099, 0.7485]], "relaxed_in": "r²SCAN+rVV10", "starting_structure": "a calculated one from the Materials Project"}, "values": {"magnetic_order": "antiferromagnetic", "kind_of_order_is_decided_in_this_method": true, "net_moment_μB_per_formula_unit": 0.0, "site_moments_μB": {"Cu3": [0.09, -0.09], "Fe": [3.34, -3.34], "Te": [0.07, -0.07]}, "with_spin_orbit": {"sizes_of_spin_moments_μB": {"Fe": 3.33}}, "without_it_on_the_same_k_points": {"sizes_of_spin_moments_μB": {"Fe": 3.34}}, "list_of_orders": [{"order": "spins opposed in all of the Fe–Fe pairs at 5.73 Å, none at 5.81 Å and none at 8.01 Å", "energy_meV_per_magnetic_atom": -121}, {"order": "the ground state's order (spins opposed in all of the Fe–Fe pairs at 5.73 Å, none at 5.81 Å and all at 8.01 Å)", "energy_meV_per_magnetic_atom": -121}, {"order": "spins opposed in none of the Fe–Fe pairs at 5.73 Å, all at 5.81 Å and half at 8.01 Å", "energy_meV_per_magnetic_atom": -121}, {"order": "spins opposed in all of the Fe–Fe pairs at 5.73 Å, all at 5.81 Å and half at 8.01 Å", "energy_meV_per_magnetic_atom": -62}, {"order": "parallel spins", "energy_meV_per_magnetic_atom": 0}]}, "ground_state": {"method": "r²SCAN+rVV10", "program": "dft", "energy_above_hull_meV_per_atom": 2}, "notes_on_the_results": {"notes": ["By their coarse meshes of k-points, the list's energies can be several meV off.", "Learned potentials relaxed some other structures of this formula and put them higher, and DFT didn't calculate them, so one may still be lower.", "Spins are parallel out to 5.77 Å, and opposed in all of the Fe–Fe pairs at 5.81 Å and in all at 7.97 Å.", "This is the lowest state found from seven collinear starts. The list's distances and energies, per Fe, are from rougher runs with fewer k-points, on the structure relaxed from parallel spins. With the two compared states relaxed and with the full k-points, this state lies 126 meV per Fe below parallel spins. The order that is lowest in the list has no final run to set against this one, so the pattern of the opposed spins is in doubt. The list leaves out further states, from −39 up.", "Calculated moments can open a gap as narrow as this crystal's in one that is really a metal, as r²SCAN's do in TaSe₂, though a real gap may also be wider."]}}